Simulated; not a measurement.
{"formula": "WRh5Pt6", "space_group": "Immm", "property": "Bader charges", "method": {"name": "r²SCAN, with Bader's analysis of the density", "program": "our DFT code", "known_error": "In our tests on over 100 crystals, our DFT code's and VASP's mean charges of an element differed by 0.01 e in the median, and by about 0.3 e at most, in perchlorates, where our DFT code's match a calculation with all the electrons."}, "notes": ["Sites are numbered by element in the order of the structure's list, and are given only where an element's atoms differ by 0.05 e or more.", "A Bader charge is not an oxidation state: in a salt it's usually smaller, and in an alloy it also counts how the atoms share the space.", "Our own script averages the atoms' charges, and gives any maximum of the density on a bond between two like atoms of a non-metal or metalloid to those atoms.", "Electrons between the atoms, as in an electride, count as an atom's unless the density has a maximum there.", "The values leave out spin–orbit coupling."], "values": {"mean_charges_e": {"W": 1.4, "Rh": 0.09, "Pt": -0.31}, "charges_of_unlike_sites_e": {"Rh1": 0.16, "Rh2": 0.15, "Rh3": 0.0}, "mean_basin_volumes_Å3": {"W": 12.2, "Rh": 13.7, "Pt": 15.8}}, "structure": {"cell": {"a": 3.866, "b": 7.812, "c": 11.622}, "sites": [["W", "2a", 0, 0, 0], ["Rh", "2d", 0.5, 0, 0.5], ["Rh", "4i", 0, 0, 0.3393], ["Rh", "4j", 0.5, 0, 0.1607], ["Pt", "4h", 0, 0.255, 0.5], ["Pt", "8l", 0, 0.2473, 0.167]], "relaxed_in": "r²SCAN", "starting_structure": "a calculated one from the Alexandria database"}, "ground_state": {"method": "r²SCAN", "program": "our DFT code", "energy_above_hull_meV_per_atom": 41, "magnetic_order": "none"}, "run_times": {"this_property": ["Our DFT code, r²SCAN single point with Bader charges (12 atoms, 540 k-points): 29 s on 16 vCPUs (Intel Xeon)."]}}